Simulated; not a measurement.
{"property": "core-level binding energies and their shifts (XPS)", "surface": "Si(100)-(2×1), with one F on each dimer atom", "species": "InMe3 (trimethylindium), after a reaction on the surface. It is split into C2H6FIn (with F from the slab, with no bond to the surface) and CH3 (bonded to the surface's Si). Within the adsorbate 1 In–C bond opened. Within the slab 1 Si–F bond opened.", "structure_from": "r²SCAN+rVV10 in our DFT code relaxed it, after a search with a learned potential. That search was for the whole adsorbate and met this product on the way, so other products may lie lower, and the barrier to it wasn't calculated. In that functional it lies at -1.72 eV from the clean slab and the free adsorbate.", "series": ["Core levels of the products of the adsorption of the compounds MMe3 on Si(100)-(2×1), with one F on each dimer atom, changing the central atom M", "Core levels of the products of the adsorption of InMe3 on Si(100), changing how the surface is ended"], "slab": "The slab was cut from the bulk crystal, with 7 atomic layers and an H-capped back. The lowest 2 layers and their H are held. Here its cell has 56 Si, 25 H, 8 F, In and 3 C in all, on 1.18 nm², which makes 0.85 of the added species per nm².", "definition": "A binding energy is the energy that takes one electron out of that atom's core shell, with the other electrons relaxed and the nuclei held, as in the main line of an X-ray photoelectron spectrum (XPS). It counts from the clean face's vacuum level, with the substrate's own lines held where they are on the clean face, as spectra are aligned in practice. A measured spectrum counts from the sample's Fermi level, and so lies several eV lower, so it's the distances between the lines here, the substrate's included, that compare with one. A shift is this line less the other, so that a positive one is a higher binding energy. Its initial-state part is the change in the depth of the shell's Kohn–Sham level without a hole, and its final-state part is the rest, which is negative where the hole is better screened. Satellites, multiplets and vibrations are left out.", "method": "Plane-wave PAW DFT in VASP 6.6.1, in r²SCAN, HSE06 and PBEsol, all on that one structure, with a cutoff of 450 eV, real-space projectors, Gaussian smearing of 0.05 eV, a shifted 2×2 mesh, and the Coulomb kernel cut off across the vacuum. The PAW files are Si_GW, H, F, In_d and C. Each energy is the difference of two self-consistent total energies, with and without the hole (ΔSCF). The hole is spherical and has no spin, and the rest of the core is frozen. The runs have no spin. The electron leaves the slab. Our own classical correction turns the thin slab, with a hole in every cell, into a thick solid with one hole. It treats the hole as a charge in a layered dielectric (after Komsa and Pasquarello, Phys. Rev. Lett. 110, 095505, 2013), whose permittivity is the slab's own answer to a field in r²SCAN. With a hole the bands' fillings are held, with few or no empty bands, so VASP's warnings of too few bands and of their order are expected. The energy is minimised until a step gains under 3 meV, or for at most 16 steps (twice, if those still gain over 30), in PBEsol from the ground state's orbitals, and then in each other functional from the last one's. That aims at the state which grows out of the ground state, though where the hole pulls an empty level down, electrons can drift into it. HSE06 took one point of that mesh, plus r²SCAN's change from there to the whole mesh. Charges are Bader's, from critic2, and count the hole's own. They're only a rough guide to a shift, since a hole makes its atom's basin swell, and the border between two atoms of one element moves easily. So a species' gain of Bader electrons overstates what the hole draws from the slab, most of all where its atom is bonded to the surface. A bond here is a distance within about 0.4 Å of the sum of two covalent radii.", "scale": "The calculation gives only differences, so each functional is made to match one measured line of each element, which no shift depends on: In 3d5/2 at 443.9 eV from the Fermi level in indium (as given by the X-Ray Data Booklet), with HSE06 made to match r²SCAN on InMe3 gas instead; C 1s at 290.84 eV in CH4 gas (as given by Wang and Chong, 2025); Si 2p3/2 at 107.1 eV in SiH4 gas (our estimate from the 107.3 eV that Ozaki et al., 2016 give for Si 2p, which we take for the doublet's centre); F 1s at 694.31 eV in HF gas (as given by Beach, 1985). ", "known_errors": "Our lab check was on bare and ended faces of Si, Ge, diamond and SiC, small organic molecules on Si and Ge, and bare III–V faces. r²SCAN missed 31 measured shifts between two lines of one element in one sample by 0.12 eV on average, or 25% of their mean size (HSE06 by 0.12 eV and PBEsol by 0.14 eV), and by 0.6 at most, and had the right sign in 24 of the 25 of 0.2 eV or more. It missed 6 distances between lines of unlike elements by 0.17 eV on average, or 0.06% (HSE06 by 0.16 eV and PBEsol by 0.24 eV), and by 0.3 at most. In a change of those from one species or surface to another it missed by 0.23 eV, or 25% of the changes' mean size. That met our own marks. It had no case like this one, with such a species on this sort of substrate, so these values' errors may be larger. The scale of In is set in a metallic crystal, and carries over to other materials less well. On such scales r²SCAN's binding energies of gases were off from measurements by -0.1 to +0.1 eV for Sn, -1.2 to -0.3 eV for Ti, -1.1 to -0.3 eV for Cr, +0.3 to +0.4 eV for Fe and +0.2 to +0.9 eV for Co (at most 0.3%), and no other element was tested. A distance between such a line and another element's has that error too, and shifts between like compounds should be surer. On the molecules by which we chose the PAW files, r²SCAN's shifts differed on average from those of all-electron PySCF, whose whole core relaxes, by 0.04 eV for In (2%; 3 molecules; 0.08 eV in the final-state part alone), 0.05 eV for C (1%; 10 molecules; 0.03 eV in the final-state part alone), 0.18 eV for Si (7%; 6 molecules; 0.11 eV in the final-state part alone) and 0.03 eV for F (3%; 8 molecules; 0.01 eV in the final-state part alone). In tests on a few insulators and semiconductors, a line moved by 0.03 eV on average and 0.16 at most with the holes twice as far apart, at the same coverage (21 holes, in PBEsol); by 0.03 eV on average and 0.10 at most with a thicker slab (9 holes, in PBEsol); by 0.01 eV on average and 0.08 at most with a finer k-mesh (15 holes, in PBEsol); by 0.03 eV on average and 0.13 at most with a cutoff of 600 eV and exact projectors (9 holes, in r²SCAN). No shift of a surface species from a free molecule was checked against measurements, and such a one also has the error of the face's vacuum level. The lines are for this coverage, and include the field of the species in the other cells. In three PBEsol tests outside metals, a quarter of the coverage moved a line by 0.14 to 0.37 eV, or 14 to 27% of the species' change to the vacuum level. A line also depends on its structure: bonds 0.02 Å shorter moved one molecule's Hf 4f by 0.22 eV.", "substrate": {"about": "Its own lines are of a hole on one atom near the clean slab's middle, which is only 6 Å under its outermost atoms, moved by their initial-state shifts to the mean of that element's atoms there.", "binding_energy_eV": {"Si 2p3/2": {"r²SCAN": 105.54, "HSE06": 105.72, "PBEsol": 105.63}}, "standard_deviation_of_those_atoms'_levels_in_r²SCAN_eV": {"Si": 0.11}, "electronic_permittivity_in_the_slab's_middle_in_r²SCAN": 11.2, "change_of_the_vacuum_level_from_the_clean_face's_in_r²SCAN_eV": -1.25}, "lines": [{"line": "In 3d5/2", "atom": "In1", "which_is": "In in C2H6In, bonded to 2 C, and to F of the surface", "atoms_like_it_with_itself": 1, "bond_lengths_ang": {"C": [2.12, 2.12], "surface F": [2.11]}, "height_over_the_clean_face's_outermost_heavy_atom_ang": 1.0, "binding_energy_eV": {"r²SCAN": 451.18, "HSE06": 451.21, "PBEsol": 451.06}, "shifts": [{"from": "free InMe3's In bonded to 3 C", "eV": {"r²SCAN": 0.69, "HSE06": 0.72, "PBEsol": 0.55}, "initial-state_part_in_r²SCAN_eV": 1.85, "final-state_part_in_r²SCAN_eV": -1.16}], "in_r²SCAN": {"bader_charge_without_and_with_the_hole_e": [1.43, 1.86], "species'_gain_of_bader_electrons_with_the_hole": 0.18, "correction_for_the_hole's_images_already_included_eV": 2.99}}, {"line": "C 1s", "atom": "C2", "which_is": "C in CH3, bonded to 3 H, and to Si of the surface", "atoms_like_it_with_itself": 1, "bond_lengths_ang": {"H": [1.09, 1.09, 1.09], "surface Si": [1.88]}, "height_over_the_clean_face's_outermost_heavy_atom_ang": 0.3, "binding_energy_eV": {"r²SCAN": 290.09, "HSE06": 290.16, "PBEsol": 290.07}, "shifts": [{"from": "free InMe3's C bonded to 3 H and In", "eV": {"r²SCAN": 0.74, "HSE06": 0.77, "PBEsol": 0.6}, "initial-state_part_in_r²SCAN_eV": 2.2, "final-state_part_in_r²SCAN_eV": -1.46}], "in_r²SCAN": {"bader_charge_without_and_with_the_hole_e": [-0.67, -1.41], "species'_gain_of_bader_electrons_with_the_hole": 0.29, "correction_for_the_hole's_images_already_included_eV": 2.72}}, {"line": "C 1s", "atom": "C3", "which_is": "C in C2H6In, bonded to 3 H and In", "atoms_like_it_with_itself": 2, "bond_lengths_ang": {"H": [1.09, 1.09, 1.09], "In": [2.12]}, "height_over_the_clean_face's_outermost_heavy_atom_ang": 1.3, "binding_energy_eV": {"r²SCAN": 289.77, "HSE06": 289.84, "PBEsol": 289.83}, "shifts": [{"from": "free InMe3's C bonded to 3 H and In", "eV": {"r²SCAN": 0.42, "HSE06": 0.45, "PBEsol": 0.35}, "initial-state_part_in_r²SCAN_eV": 1.65, "final-state_part_in_r²SCAN_eV": -1.23}], "in_r²SCAN": {"bader_charge_without_and_with_the_hole_e": [-0.34, -1.22], "species'_gain_of_bader_electrons_with_the_hole": 0.12, "range_of_the_like_atoms'_initial-state_shifts_from_this_one_eV": [0.0, 0.13], "correction_for_the_hole's_images_already_included_eV": 3.06}}, {"line": "Si 2p3/2", "atom": "Si4", "which_is": "surface Si bonded to 3 Si, and to C of the species", "atoms_like_it_with_itself": 1, "bond_lengths_ang": {"Si": [2.35, 2.36, 2.4], "species C": [1.88]}, "height_over_the_clean_face's_outermost_heavy_atom_ang": -1.5, "binding_energy_eV": {"r²SCAN": 105.72, "HSE06": 105.88, "PBEsol": 105.79}, "shifts": [{"from": "the substrate's own line", "eV": {"r²SCAN": 0.18, "HSE06": 0.16, "PBEsol": 0.15}, "initial-state_part_in_r²SCAN_eV": -0.09, "final-state_part_in_r²SCAN_eV": 0.27}], "in_r²SCAN": {"bader_charge_without_and_with_the_hole_e": [0.85, -0.68], "correction_for_the_hole's_images_already_included_eV": 2.43}}, {"line": "F 1s", "atom": "F5", "which_is": "surface F bonded to In of the species", "atoms_like_it_with_itself": 1, "bond_lengths_ang": {"species In": [2.11]}, "height_over_the_clean_face's_outermost_heavy_atom_ang": -1.1, "binding_energy_eV": {"r²SCAN": 689.37, "HSE06": 689.3, "PBEsol": 689.34}, "in_r²SCAN": {"bader_charge_without_and_with_the_hole_e": [-0.8, -0.06], "correction_for_the_hole's_images_already_included_eV": 2.65}}], "agreement_of_the_functionals": {"shifts_whose_sign_they_agree_on": 4, "shifts_whose_sign_they_disagree_on": 0, "their_mean_span": "0.12 eV, or 23% of the shifts' mean size"}, "clean_face's_top_atoms'_binding_energies_in_r²SCAN_eV": ["F bonded to Si, 0.0 Å deep: 691.65", "Si bonded to F and 3 Si, 1.5 Å deep: 106.64", "Si bonded to 4 Si, 2.7 Å deep: 105.44"], "structure": {"about": "In Å, with z along the outward normal. The atoms with lines are numbered, and the rest of the species and the slab's nearest atoms follow.", "cell_ang": [[10.872, 0.0, 0.0], [0.0, 10.872, 0.0], [0.0, 0.0, 24.0]], "atoms": ["In1 0.00 0.00 0.00", "C2 -1.41 -4.38 -0.67", "C3 1.55 1.41 0.35", "Si4 -0.95 -4.69 -2.46", "F5 -0.14 -0.18 -2.09", "H 2.38 0.93 0.86", "H 1.17 2.23 0.96", "H 1.90 1.81 -0.59", "C -1.50 -1.21 0.88", "H -2.03 -0.62 1.63", "H -1.07 -2.08 1.38", "H -2.21 -1.53 0.13", "H -0.56 -3.96 -0.12", "H -2.26 -3.70 -0.59", "H -1.69 -5.33 -0.20", "Si -2.71 -5.61 -3.73", "F -4.27 -1.40 -1.02", "Si -0.01 -2.91 -3.68", "Si 0.77 -6.37 -2.53", "F -1.68 1.57 -0.90", "F 1.55 -1.77 -0.88", "F 1.14 -6.70 -0.99", "F 4.28 1.09 -0.97", "Si -1.93 1.76 -2.52", "Si 1.79 -2.00 -2.50", "F -4.00 -7.00 -1.02", "Si -2.81 -0.06 -3.70", "Si 2.71 -0.18 -3.67", "Si -0.11 2.66 -3.69", "Si -1.40 -1.48 -4.95", "Si 4.56 0.72 -2.51", "Si 1.30 1.23 -4.95", "Si -1.41 -6.92 -5.18", "Si 1.29 -4.19 -5.17"]}, "run_times": ["the ground state of a slab in VASP, in PBEsol and then r²SCAN, with its answer to a field (93 atoms): 443 s on 16 vCPUs (AMD EPYC).", "the ground state of a slab in VASP, in PBEsol and then r²SCAN and then HSE06 (93 atoms): 678 s on 16 vCPUs (AMD EPYC).", "a core hole of a slab in VASP, in PBEsol and then r²SCAN, 5 runs (93 atoms): 264 to 352 s each on 16 vCPUs (AMD EPYC, Intel Xeon).", "a core hole of a slab in VASP, in PBEsol and then r²SCAN and then HSE06, 5 runs (93 atoms): 383 to 456 s each on 16 vCPUs (AMD EPYC, Intel Xeon)."]}